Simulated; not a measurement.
{"formula": "ZrSeS2", "space_group": "P2_1/m", "property": "Bader charges", "method": {"name": "r²SCAN+rVV10, with Bader's analysis of the density", "program": "our DFT code", "known_error": "In our tests on over 100 crystals, our DFT code's and VASP's mean charges of an element differed by 0.01 e in the median, and by about 0.3 e at most, in perchlorates, where our DFT code's match a calculation with all the electrons."}, "notes": ["A Bader charge is not an oxidation state: in a salt it's usually smaller, and in an alloy it also counts how the atoms share the space.", "Our own script averages the atoms' charges, and gives any maximum of the density on a bond between two like atoms of a non-metal or metalloid to those atoms."], "caution": "The crystal's structure or ground state is in some doubt; see the notes after the results.", "structure": {"cell": {"a": 5.345, "b": 3.687, "c": 9.122, "beta": 97.41}, "sites": [["Zr", "2e", 0.2139, 0.25, 0.3357], ["Se", "2e", 0.7367, 0.25, 0.4409], ["S", "2e", 0.0201, 0.25, 0.8316], ["S", "2e", 0.6325, 0.25, 0.8355]], "relaxed_in": "r²SCAN+rVV10", "starting_structure": "a calculated one from the Open Quantum Materials Database"}, "values": {"mean_charges_e": {"Zr": 2.04, "Se": -1.03, "S": -0.51}, "mean_basin_volumes_Å3": {"Zr": 12.6, "Se": 26.2, "S": 25.2}}, "ground_state": {"method": "r²SCAN+rVV10", "program": "our DFT code", "energy_above_hull_meV_per_atom": 54, "magnetic_order": "none"}, "notes_on_the_results": {"notes": ["The remaining notes are on the crystal's structure and ground state.", "The crystal lies 54 meV per atom above another structure of this formula, one from our own calculations in space group P2_1/m too but with its atoms arranged differently.", "At its size, the gap in r²SCAN+rVV10 is typically 20 to 40% too narrow, by our tests, and can be under half the real one."]}, "run_times": {"this_property": ["Our DFT code, r²SCAN+rVV10 single point with Bader charges (8 atoms, 210 k-points): 19 s on 4 vCPUs (AMD EPYC)."]}}